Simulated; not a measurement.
{"formula": "C8H9N3S", "space_group": "P2_1", "property": "orbital make-up of the electronic states", "method": {"name": "r²SCAN+rVV10, with Löwdin's projections of the states", "program": "our DFT code", "known_error": "In our tests on 61 crystals, our DFT code and VASP agreed within 0.05 eV on a centre and 1 point on a share nine times in ten, but another choice of orbitals often changes a share by 10 to 60% of itself, and typically moves a centre by 0.1 eV, or by 0.3 for an early metal's d and 0.7 for a metal's p."}, "notes": ["Our DFT code projects the states on free atoms' orbitals, made orthogonal by Löwdin's method, and our own script averages over energy, so counts and shares are approximate.", "A shell's centre is the mean energy of the middle 80% of its filled states, over all its element's atoms, and its marks are the means around their 10% and 90% points. Its count includes its share of the bonds, so a formally empty shell has one too.", "What a shell has below the lowest energy that is counted, as in the 2s bands of N, O and F, is left out, so its count can be short.", "Energies are from the valence-band top, and states are counted down to −12 eV. A shell may have gaps between its marks, so its centre is a mean and needn't be a level. Weight in a distant band can pull a mark far out, and the centre too.", "The shares of the highest filled and the lowest empty state are means over any states that are degenerate with them. Those within 0.3 eV can differ, since a flatter band nearby can outweigh that state.", "The rest of the states lies in shells that aren't named, such as most elements' outer s, or in no orbital, as between the atoms.", "The remaining notes are on the crystal's structure and ground state.", "In a crystal of molecules, the gap in r²SCAN+rVV10 was typically 35 to 45% narrower than by G₀W₀ in our tests."], "values": {"filled_shells": {"C 2p": {"electrons_per_atom": 2.7, "centre_eV": -4.99, "lower_mark_eV": -9.2, "upper_mark_eV": -1.2}, "H 1s": {"electrons_per_atom": 0.6, "centre_eV": -5.99, "lower_mark_eV": -9.6, "upper_mark_eV": -3.1}, "N 2p": {"electrons_per_atom": 3.7, "centre_eV": -5.11, "lower_mark_eV": -9.6, "upper_mark_eV": -1.1}, "S 3p": {"electrons_per_atom": 3.9, "centre_eV": -3.73, "lower_mark_eV": -7.7, "upper_mark_eV": -1.0}}, "shares_within_0.3_eV_of_the_valence_band_top_percent": {"C 2p": 58, "N 2p": 35, "S 3p": 3, "H 1s": 2, "the rest": 2}, "shares_within_0.3_eV_of_the_conduction_band_bottom_percent": {"C 2p": 70, "N 2p": 11, "S 3p": 7, "H 1s": 5, "the rest": 8}, "shares_of_the_highest_filled_state_percent": {"C 2p": 69, "N 2p": 25, "H 1s": 3, "S 3p": 1, "the rest": 2}, "shares_of_the_lowest_empty_state_percent": {"C 2p": 69, "N 2p": 11, "S 3p": 7, "H 1s": 5, "the rest": 9}}, "structure": {"cell": {"a": 3.831, "b": 7.248, "c": 13.902, "beta": 92.13}, "sites": [["C", "2a", 0.0228, 0, 0.1353], ["C", "2a", 0.0583, 0.0703, 0.228], ["C", "2a", 0.0584, 0.7488, 0.7488], ["C", "2a", 0.1314, 0.6125, 0.935], ["C", "2a", 0.149, 0.1667, 0.3948], ["C", "2a", 0.2172, 0.8609, 0.82], ["C", "2a", 0.2502, 0.7888, 0.9126], ["C", "2a", 0.3484, 0.0492, 0.7955], ["H", "2a", 0.1151, 0.8631, 0.1182], ["H", "2a", 0.1579, 0.5619, 1.0083], ["H", "2a", 0.1536, 0.1285, 0.7535], ["H", "2a", 0.2769, 0.305, 0.5152], ["H", "2a", 0.3115, 0.5952, 0.4528], ["H", "2a", 0.3747, 0.8724, 0.9687], ["H", "2a", 0.3442, 0.9775, 0.5863], ["H", "2a", 0.4189, 0.127, 0.8606], ["H", "2a", 0.421, 0.5397, 0.2484], ["N", "2a", 0.0032, 0.8, 0.6537], ["N", "2a", 0.2239, 0.1741, 0.4913], ["N", "2a", 0.4541, 0.0367, 0.528], ["S", "2a", 0.2437, 0.9658, 0.3305]], "relaxed_in": "r²SCAN+rVV10", "starting_structure": "a measured one from the Crystallography Open Database"}, "ground_state": {"method": "r²SCAN+rVV10", "program": "our DFT code", "energy_above_hull_meV_per_atom": 202, "magnetic_order": "none"}, "run_times": {"this_property": ["Our DFT code, r²SCAN+rVV10 single point with density of states (42 atoms, 84 k-points, 480-point k-mesh for the density of states): 2.5 min on 16 vCPUs (Intel Xeon)."]}}